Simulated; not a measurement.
{"formula": "CsEu(SO4)2", "space_group": "P-3", "property": "refractive index and optical absorption", "method": {"name": "r²SCAN by independent particles, moved to HSE06's gap, without excitons, local fields, phonons or spin–orbit coupling", "program": "dft", "known_error": "We have no test on magnets, and in our tests on 54 other crystals with direct gaps over 1.2 eV, it missed the refractive index measured below the gap by 3% on average."}, "notes": ["Spin–orbit coupling, which is left out, splits a partly filled f shell, and may change the gap and this spectrum markedly.", "The onsets share the error of HSE06's gap. We have no test on trivalent europium, whose empty 4f level may set the gap, and in our tests on three chalcogenides of divalent europium, whose gaps start from 4f levels, HSE06 was 1 to 1.5 eV narrower than the measured gap.", "The remaining notes are on the crystal's structure and ground state.", "r²SCAN puts Eu's filled 4f levels too high, which narrows the gap of a compound of divalent Eu or closes it, and its volume can be 5% too small. It also binds trivalent Eu too weakly, by about 0.6 eV for each Eu atom beyond its usual error, in our test against measurement.", "Beside the open 4f shell of trivalent Ce, Eu or Yb, the gap in r²SCAN usually opens at the 4f levels, and was 4 to 8 times too narrow in our tests on five oxides.", "r²SCAN can choose the wrong magnetic order, or give one to a crystal that really has none."], "caution": "Some of these results are doubtful; see the notes after them.", "structure": {"cell": {"a": 5.382, "c": 8.744}, "sites": [["Cs", "1a", 0, 0, 0], ["Eu", "1b", 0, 0, 0.5], ["S", "2d", "1/3", "2/3", 0.2803], ["O", "2d", "1/3", "2/3", 0.1144], ["O", "6g", 0.1115, 0.3821, 0.3401]], "relaxed_in": "r²SCAN", "starting_structure": "a guess, made by putting other elements into another crystal's structure, and relaxing or resizing it with learned potentials"}, "values": {"refractive_index_at_long_wavelengths": 1.59, "electronic_permittivity": 2.53, "refractive_index_at_589_nm": 1.64, "refractive_index_at_589_nm_by_polarisation": {"across c": 1.63, "along c": 1.66}, "birefringence_at_long_wavelengths": 0.028, "birefringence_at_589_nm": 0.028, "abbe_number": 10, "onset_of_direct_absorption_at_1_per_μm_eV": 3.02, "onset_above_band_gap_eV": 0.01, "onset_of_direct_absorption_at_10_per_μm_eV": 3.15, "direct_absorption_at_589_nm_per_μm": 0, "efficiency_of_an_ideal_solar_cell_0.5_μm_thick_by_direct_absorption_percent": 4.3}, "ground_state": {"method": "r²SCAN", "program": "dft", "energy_above_hull_meV_per_atom": 0, "magnetic_order": "ferromagnetic", "kind_of_order_is_decided_in_this_method": false}, "notes_on_the_results": {"notes": ["Every transition is moved up by 2.36 eV, which makes the least direct gap 3.01 eV, as in HSE06. That is also its band gap.", "The transition across r²SCAN's least direct gap, at Γ, is forbidden or nearly so: its Kane energy 2|p|²/m is under 0.01 eV. No transition at that point up to 3.0 eV higher has a mean Kane energy of 1 eV.", "The polarisations' onsets lie close together: their spread, from where one reaches 1 per μm to where all do, is 0.03 eV.", "Up to 10 eV, the mean ε₂, smoothed by 0.1 eV, has peaks of 1.9 at 3.3 eV, 0.18 at 5.5 eV, 0.14 at 7.3 eV and 1.1 at 9.2 eV.", "Sunlight (AM1.5G) offers 1.8 mA/cm² above the band gap of 3.01 eV, of which a film 500 nm thick on a mirror, with no reflection at its front, absorbs 1.7. With only the radiative loss of a perfect absorber with that gap, a film's efficiency would be 4.3%. That is as uncertain as the absorption near the edge.", "The shift exceeds the gap that it corrects, so the strength of the absorption near the edge is uncertain. Where that absorption is strong, the index is uncertain too, even at long wavelengths. In a magnet one shift for all transitions is crude, and those within an ion's own shell, which colour many such crystals, are missing. r²SCAN misplaces the f levels of Eu, so the transitions from or to them are unreliable.", "The remaining notes are on the crystal's structure and ground state.", "Its Eu has a moment of about 6 μB, which marks it as trivalent, or nearly so. The real trivalent ion has no moment in its ground state, since its orbital moment, which is left out here, cancels its spin. r²SCAN also puts its one empty majority-spin 4f level at or just above the Fermi level, which closes any real gap or makes it far too narrow.", "The magnetic order is undecided, since the lowest states are too close to rank with confidence."]}, "run_times": {"this_property": ["HSE06 single point with band energies (12 atoms, 36 k-points, bands at 2 k-points, spin-polarised): 32 s on 16 vCPUs (Intel Xeon).", "r²SCAN single point with independent-particle optics (12 atoms, 192 k-points, 102 bands, k·p interpolation between the k-points, spin-polarised): 33 s on 16 vCPUs (Intel Xeon).", "r²SCAN single point with independent-particle optics (12 atoms, 192 k-points, 1 k-point for the optics, 29 empty bands, spin-polarised): 35 s on 16 vCPUs (Intel Xeon).", "Together these used 27 vCPU-minutes."]}}